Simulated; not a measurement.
{"formula": "Fe2Rh5Pd", "space_group": "I4/mmm", "property": "magnetic moments under pressure", "method": {"name": "r²SCAN, from cells of slightly less and more volume with the shape and atoms relaxed, at 0 K", "program": "dft", "known_error": "In our tests of r²SCAN on three strongly magnetic metals, the net moment's fall with pressure was within 12% of the measured one in two of them, but three times too small in YFe₂, and in 29 crystals whose d ln m/d ln V was 1 or more, another meta-GGA found no magnetic order in half, and typically differed by a factor of two in the rest."}, "notes": ["The remaining notes are on the crystal's structure and ground state.", "r²SCAN puts the magnetic metals Cr, Fe and Co too low in energy beside many of their compounds, so one that has been made can seem unstable, most of all where that element is among its competing phases.", "r²SCAN can give a metal moments that are too large, or that the real one lacks, and can choose the wrong order."], "values": {"log_moment_slope_with_log_volume": 0.57, "hydrostatic_bulk_modulus_GPa": 235}, "structure": {"cell": {"a": 5.373, "c": 7.555}, "sites": [["Fe", "4c", 0, 0.5, 0], ["Rh", "2a", 0, 0, 0], ["Rh", "8f", 0.25, 0.25, 0.25], ["Pd", "2b", 0, 0, 0.5]], "relaxed_in": "r²SCAN", "starting_structure": "a calculated one from the Alexandria database"}, "ground_state": {"method": "r²SCAN", "program": "dft", "energy_above_hull_meV_per_atom": 41, "magnetic_order": "ferromagnetic"}, "notes_on_the_results": {"notes": ["With 2% less and more volume (steps of 0.02 in ln V), and the shape and atoms relaxed, in the same magnetic order, the pressure changes by +4.93 and −4.45 GPa, which is a bulk modulus of 235 GPa. Each 1% of volume changes a by 0.34% and c by 0.32%.", "The integral of the spin density's size, which is 1.18 μB per atom, changes by −1.11% when squeezed and by +1.18% when stretched, so d ln m/d ln V is 0.57. The net moment changes by −0.083 and +0.092 μB per formula unit."]}, "run_times": {"this_property": ["r²SCAN relaxation in a fixed cell, 5 runs (8 atoms, 9×9×9 k-mesh, spin-polarised, 1 step): 6 to 18 s each on 16 vCPUs, summing to 64 s."]}}